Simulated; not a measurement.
{"series": "Zn adatoms at steps of Pd", "what_changes": "the step", "about": "These values are gathered from the members' own records, and the series may have further members that aren't given here. A pair of members is compared in the methods that have both. The methods disagree on it if two put it in opposite orders, each by more than any stated margin, and it's otherwise too close to tell if one is within that margin. Signs are counted likewise. A percentage is null where the mean size is within the margin. Agreement between methods doesn't show that they're right.", "quantities": [{"quantity": "barrier for hopping along the step's foot, in eV", "methods_and_checks": ["Plane-wave PAW in the DFT code. Sites and paths were searched on a learned potential that was corrected to each member's first method, and were converged in every semilocal one, while any hybrid's values are single points. The steps lie only four to six rows apart, and wider terraces weren't tried. That, the slab's thinness and its k-mesh can each move a small value by a large part of itself. A barrier for hopping is the highest saddle on the lowest route that was found from the adatom's lowest site to a copy of it, less that site's energy. Against 5 measured barriers along steps, r²SCAN+rVV10's median error is 35% (0.27 eV), and against 10 measured Ehrlich–Schwoebel barriers it is 0.15 eV (120% of their mean size), with 0.68 eV the worst. PBEsol's are 39% and 136%, and RPBE's 30% and 98%. Always guessing the median measured value would err by 18% and 0.05 eV (44%), so both miss our marks. It was noticed afterwards that one measured descent probably counts from a trap at the step's brink. Counted so, r²SCAN+rVV10's median error falls to 0.10 eV (85%), which still misses. Real steps have kinks, at which descent can be easier."], "members": [{"member": "a B step (with a triangular microfacet) of Pd(111)", "note": "Its own record lists a doubt.", "PBEsol": 0.3, "r²SCAN+rVV10": 0.314, "RPBE": 0.245}, {"member": "a close-packed step of Pd(100)", "note": "Its own record lists a doubt.", "PBEsol": 0.514, "r²SCAN+rVV10": 0.533, "RPBE": 0.433}, {"member": "an A step (with a square microfacet) of Pd(111)", "note": "Its own record lists a doubt.", "PBEsol": 0.468, "r²SCAN+rVV10": 0.444, "RPBE": 0.389}], "agreement": {"margin": 0.02, "all methods": {"on_each_member's_sign": {"agree": 3, "disagree": 0}, "on_each_pair's_order": {"agree": 3, "disagree": 0}}, "r²SCAN+rVV10 against PBEsol": {"on_each_member's_sign": {"agree": 3, "disagree": 0}, "on_each_pair's_order": {"agree": 3, "disagree": 0}, "mean_difference": 0.003, "mean_absolute_difference_as_percent_of_the_mean_size": 4.4, "mean_absolute_difference_in_changes_between_members_as_percent_of_their_mean_size": 20.1}, "RPBE against PBEsol": {"on_each_member's_sign": {"agree": 3, "disagree": 0}, "on_each_pair's_order": {"agree": 3, "disagree": 0}, "mean_difference": -0.0717, "mean_absolute_difference_as_percent_of_the_mean_size": 16.8, "mean_absolute_difference_in_changes_between_members_as_percent_of_their_mean_size": 12.1}}}, {"quantity": "Ehrlich–Schwoebel barrier, by a hop, in eV", "methods_and_checks": ["Plane-wave PAW in the DFT code. Sites and paths were searched on a learned potential that was corrected to each member's first method, and were converged in every semilocal one, while any hybrid's values are single points. The steps lie only four to six rows apart, and wider terraces weren't tried. That, the slab's thinness and its k-mesh can each move a small value by a large part of itself. An Ehrlich–Schwoebel barrier is the descent's saddle less that of the terrace's hop. Against 5 measured barriers along steps, r²SCAN+rVV10's median error is 35% (0.27 eV), and against 10 measured Ehrlich–Schwoebel barriers it is 0.15 eV (120% of their mean size), with 0.68 eV the worst. PBEsol's are 39% and 136%, and RPBE's 30% and 98%. Always guessing the median measured value would err by 18% and 0.05 eV (44%), so both miss our marks. It was noticed afterwards that one measured descent probably counts from a trap at the step's brink. Counted so, r²SCAN+rVV10's median error falls to 0.10 eV (85%), which still misses. Real steps have kinks, at which descent can be easier."], "members": [{"member": "a B step (with a triangular microfacet) of Pd(111)", "note": "Its own record lists a doubt.", "PBEsol": 0.366, "r²SCAN+rVV10": 0.349, "RPBE": 0.224}, {"member": "a close-packed step of Pd(100)", "note": "Its own record lists a doubt.", "PBEsol": 0.158, "r²SCAN+rVV10": 0.235, "RPBE": 0.114}, {"member": "an A step (with a square microfacet) of Pd(111)", "note": "Its own record lists a doubt.", "PBEsol": 0.285, "r²SCAN+rVV10": 0.351, "RPBE": 0.196}], "agreement": {"margin": 0.02, "all methods": {"on_each_member's_sign": {"agree": 3, "disagree": 0}, "on_each_pair's_order": {"agree": 2, "disagree": 0, "too_close_to_tell": 1}}, "r²SCAN+rVV10 against PBEsol": {"on_each_member's_sign": {"agree": 3, "disagree": 0}, "on_each_pair's_order": {"agree": 2, "disagree": 0, "too_close_to_tell": 1}, "mean_difference": 0.042, "mean_absolute_difference_as_percent_of_the_mean_size": 19.8, "mean_absolute_difference_in_changes_between_members_as_percent_of_their_mean_size": 45.2}, "RPBE against PBEsol": {"on_each_member's_sign": {"agree": 3, "disagree": 0}, "on_each_pair's_order": {"agree": 3, "disagree": 0}, "mean_difference": -0.0917, "mean_absolute_difference_as_percent_of_the_mean_size": 34.0, "mean_absolute_difference_in_changes_between_members_as_percent_of_their_mean_size": 47.1}}}, {"quantity": "Ehrlich–Schwoebel barrier, by exchange, in eV", "methods_and_checks": ["Plane-wave PAW in the DFT code. Sites and paths were searched on a learned potential that was corrected to each member's first method, and were converged in every semilocal one, while any hybrid's values are single points. The steps lie only four to six rows apart, and wider terraces weren't tried. That, the slab's thinness and its k-mesh can each move a small value by a large part of itself. An Ehrlich–Schwoebel barrier is the descent's saddle less that of the terrace's hop. Against 5 measured barriers along steps, r²SCAN+rVV10's median error is 35% (0.27 eV), and against 10 measured Ehrlich–Schwoebel barriers it is 0.15 eV (120% of their mean size), with 0.68 eV the worst. PBEsol's are 39% and 136%, and RPBE's 30% and 98%. Always guessing the median measured value would err by 18% and 0.05 eV (44%), so both miss our marks. It was noticed afterwards that one measured descent probably counts from a trap at the step's brink. Counted so, r²SCAN+rVV10's median error falls to 0.10 eV (85%), which still misses. Real steps have kinks, at which descent can be easier."], "members": [{"member": "a B step (with a triangular microfacet) of Pd(111)", "note": "Its own record lists a doubt.", "PBEsol": 0.228, "r²SCAN+rVV10": 0.168, "RPBE": 0.183}, {"member": "a close-packed step of Pd(100)", "note": "Its own record lists a doubt.", "PBEsol": 0.053, "r²SCAN+rVV10": 0.004, "RPBE": 0.043}, {"member": "an A step (with a square microfacet) of Pd(111)", "note": "Its own record lists a doubt.", "PBEsol": 0.339, "r²SCAN+rVV10": 0.288, "RPBE": 0.279}], "agreement": {"margin": 0.02, "all methods": {"on_each_member's_sign": {"agree": 2, "disagree": 0, "too_close_to_tell": 1}, "on_each_pair's_order": {"agree": 3, "disagree": 0}}, "r²SCAN+rVV10 against PBEsol": {"on_each_member's_sign": {"agree": 2, "disagree": 0, "too_close_to_tell": 1}, "on_each_pair's_order": {"agree": 3, "disagree": 0}, "mean_difference": -0.0533, "mean_absolute_difference_as_percent_of_the_mean_size": 25.8, "mean_absolute_difference_in_changes_between_members_as_percent_of_their_mean_size": 3.8}, "RPBE against PBEsol": {"on_each_member's_sign": {"agree": 3, "disagree": 0}, "on_each_pair's_order": {"agree": 3, "disagree": 0}, "mean_difference": -0.0383, "mean_absolute_difference_as_percent_of_the_mean_size": 18.5, "mean_absolute_difference_in_changes_between_members_as_percent_of_their_mean_size": 17.5}}}, {"quantity": "energy at the step's foot, from the terrace, in eV", "methods_and_checks": ["Plane-wave PAW in the DFT code. Sites and paths were searched on a learned potential that was corrected to each member's first method, and were converged in every semilocal one, while any hybrid's values are single points. The steps lie only four to six rows apart, and wider terraces weren't tried. That, the slab's thinness and its k-mesh can each move a small value by a large part of itself. It is negative where the step's foot binds the adatom more strongly than the terrace does. It wasn't checked against measurements."], "members": [{"member": "a B step (with a triangular microfacet) of Pd(111)", "note": "Its own record lists a doubt.", "PBEsol": -0.72, "r²SCAN+rVV10": -0.769, "RPBE": -0.558}, {"member": "a close-packed step of Pd(100)", "note": "Its own record lists a doubt.", "PBEsol": -0.338, "r²SCAN+rVV10": -0.311, "RPBE": -0.243}, {"member": "an A step (with a square microfacet) of Pd(111)", "note": "Its own record lists a doubt.", "PBEsol": -0.826, "r²SCAN+rVV10": -0.829, "RPBE": -0.645}], "agreement": {"margin": 0.02, "all methods": {"on_each_member's_sign": {"agree": 3, "disagree": 0}, "on_each_pair's_order": {"agree": 3, "disagree": 0}}, "r²SCAN+rVV10 against PBEsol": {"on_each_member's_sign": {"agree": 3, "disagree": 0}, "on_each_pair's_order": {"agree": 3, "disagree": 0}, "mean_difference": -0.00833, "mean_absolute_difference_as_percent_of_the_mean_size": 4.2, "mean_absolute_difference_in_changes_between_members_as_percent_of_their_mean_size": 15.6}, "RPBE against PBEsol": {"on_each_member's_sign": {"agree": 3, "disagree": 0}, "on_each_pair's_order": {"agree": 3, "disagree": 0}, "mean_difference": 0.146, "mean_absolute_difference_as_percent_of_the_mean_size": 23.2, "mean_absolute_difference_in_changes_between_members_as_percent_of_their_mean_size": 17.6}}}, {"quantity": "adsorption energy at the step's foot, in eV", "methods_and_checks": ["Plane-wave PAW in the DFT code. Sites and paths were searched on a learned potential that was corrected to each member's first method, and were converged in every semilocal one, while any hybrid's values are single points. The steps lie only four to six rows apart, and wider terraces weren't tried. That, the slab's thinness and its k-mesh can each move a small value by a large part of itself. An adsorption energy is from the clean slab and the free atom, and is negative where the atom binds. Against 26 measured adsorption energies of metal atoms, nearly all on metals, r²SCAN+rVV10's median error is 26% (0.53 eV; always guessing the measured median gives 15%), and it binds too strongly in 21. That misses our mark of 10%."], "members": [{"member": "a B step (with a triangular microfacet) of Pd(111)", "note": "Its own record lists a doubt.", "PBEsol": -2.855, "r²SCAN+rVV10": -2.96, "RPBE": -1.888}, {"member": "a close-packed step of Pd(100)", "note": "Its own record lists a doubt.", "PBEsol": -2.996, "r²SCAN+rVV10": -3.08, "RPBE": -2.009}, {"member": "an A step (with a square microfacet) of Pd(111)", "note": "Its own record lists a doubt.", "PBEsol": -2.98, "r²SCAN+rVV10": -3.053, "RPBE": -1.996}], "agreement": {"margin": 0.02, "all methods": {"on_each_member's_sign": {"agree": 3, "disagree": 0}, "on_each_pair's_order": {"agree": 2, "disagree": 0, "too_close_to_tell": 1}}, "r²SCAN+rVV10 against PBEsol": {"on_each_member's_sign": {"agree": 3, "disagree": 0}, "on_each_pair's_order": {"agree": 2, "disagree": 0, "too_close_to_tell": 1}, "mean_difference": -0.0873, "mean_absolute_difference_as_percent_of_the_mean_size": 3.0, "mean_absolute_difference_in_changes_between_members_as_percent_of_their_mean_size": 22.7}, "RPBE against PBEsol": {"on_each_member's_sign": {"agree": 3, "disagree": 0}, "on_each_pair's_order": {"agree": 2, "disagree": 0, "too_close_to_tell": 1}, "mean_difference": 0.979, "mean_absolute_difference_as_percent_of_the_mean_size": 33.3, "mean_absolute_difference_in_changes_between_members_as_percent_of_their_mean_size": 14.2}}}]}